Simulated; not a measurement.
{"film": "amorphous In–Ga–Zn oxide (In:Ga:Zn = 4:2:3)", "defect": "one H in an oxygen vacancy", "series": "Single H atoms in oxygen vacancies in amorphous In–Ga–Zn oxide (In:Ga:Zn = 4:2:3), from site to site", "method": "Plane-wave PAW DFT in our DFT code, at the one k-point (¼, ¼, ¼) and at the film's own fixed lattice. r²SCAN found the structures, with the middle of a smooth cutoff at 330 eV in the searches and then at 540 eV. HSE06, DD-PBE0 and HISS are single points at those structures, at 510 eV. DD-PBE0 has 1/ε∞ = 0.267 of exact exchange, by the film's calculated ε∞, and HISS is a double range-separated hybrid. An even number of electrons was relaxed without spin, and then tested for a lower magnetic state in r²SCAN, but in the hybrids only at saddles with a narrow gap. \"HSE06, relaxed\" is no single point, but has each structure converged again in HSE06. At each charge DFT relaxed starting structures about the site, and for a full shell that stayed there a learned potential proposed more. The lowest form at the site was taken, which needn't be the lowest in the cell. Where hops were searched, it then settled, step by step, into any lower minimum that it reaches with its electrons kept, either over less than 0.2 eV or, if that minimum is no hop away, by a way no higher than its lowest hop. Values are for the settled form unless they say otherwise. Only forms with the H on metal were searched, and a hydroxyl beside trapped electrons may lie lower. Further electrons count as the defect's if a metal within 4.2 Å of the H has a good share of them, so their trap may be a new bond beside it. Some starts at −1 moved metals or an O by 1 to 3 Å to make room for one, and how fast such a form arises is unknown. The learned potential followed up only the first round of those starts, and only where that gave a new or lower form. A formation energy has the Fermi level at the conduction edge, counts O from ½O₂ and H from ½H₂ at rest, and has Kumagai and Oba's correction for a charge's images. A level (q/q′) is the Fermi level at which those charges tie. Levels are counted from the same method's conduction edge in the perfect cell, with its atoms at rest, so a negative one is in the gap and a positive one in the band. That edge is at Γ, from a 2×2×2 mesh. Electrons that spread over more than a quarter of the atoms are the band's, and give no value. Atoms' shares and charges, lengths and harmonic wavenumbers are r²SCAN's. A free energy adds the ideal gas and three modes for each atom that comes or goes, and no other change in the film's vibrations or edges. To see whether the glass itself had relaxed, each full shell's form was undone, with any missing O put back in the best of up to 25 holes. A form one hop away wasn't, and may include such a gain. It's the end of one of the lowest few hops, and others may end lower. In, Ga and Zn count as bonded to O within 2.65, 2.35 and 2.5 Å, and to H within 2.45, 2.2 and 2.25. A bond to O is broken or made if it passes that by 0.15 Å on both sides. Coordinates are in Å from the O, the vacant site, the H or the middle of two H.", "film's_making": "The film is modelled by 6 cubic, periodic and stoichiometric cells of 168 atoms, with no surface and no hydrogen of their own. A learned potential cooled each from a melt, at 10 K/ps from 1,900 to 700 K, at no pressure. 2 more of this film's cells were dropped for beginning to crystallise. r²SCAN relaxed the cells to zero pressure, though a cube keeps a shear stress of about 1 GPa, and aged them: it put a vacancy (neutral, and +2) or a proton at each O, or a hydride beside each metal atom, relaxed, undid that and relaxed again, and kept any form that was over 0.04 eV lower with no O–O or metal–metal bond. A wider search can still find lower ones. A sputtered or ALD film isn't made so, and its structure may differ.", "known_errors": "At 34 sites r²SCAN's search was repeated with twice the effort and another seed. Of their 60 forms, 49 kept their energy within 0.05 eV. Seven came out lower, by up to 0.4 eV (about 30% of r²SCAN's gap), and four higher, by up to 0.75. Forms in five compositions were relaxed again in cells eight times as large, in r²SCAN at the lower cutoff and with no new search. Some bare vacancies then gave their electrons to the band, and fell by 0.4 to 1.5 eV (30% of r²SCAN's gap or more), so the small cell can hold forms that a film wouldn't. They were all three neutral ones whose filled level lay within 0.3 eV of the conduction edge, three of 13 from there to 0.7, and seven of nine at +1 within 0.6, but none of 13 deeper forms. With electrons kept at the defect, 39 levels moved by 0.05 eV (root mean square; 4% of that gap), and 81 formation energies by 0.06, but 20 others, in which more than five atoms move over 0.5 Å, by 0.18 (15%). At the same structures, 16 r²SCAN levels differed in VASP by 0.04 eV, and 40 formation energies by 0.07 (root mean squares; 3 and 5% of the gap). From each method's conduction edge, 29 levels lay on average 0.57 eV higher in r²SCAN than in the RPA with G₀W₀'s edge, and 0.40 higher in HSE06 (19 and 14% of G₀W₀'s gap). DD-PBE0's and HISS's differed from the RPA's by 2 and 5% of it (root mean squares), though their gaps are 17% wider. Those tests were made before starts that rearrange the film were added at −1. With about twice the starts, that form's energy then stayed within 0.05 eV at 11 of 16 sites, fell at two, by up to 0.7 eV (about half of r²SCAN's gap), and rose at three, by up to 0.5. In cells eight times as large, 20 forms with two electrons trapped beside one H were relaxed again too. Five of the nine whose filled level lay over r²SCAN's conduction edge or within 0.3 eV of it gave them to the band, but none of 11 deeper ones. With their electrons kept, their levels moved by 0.05 eV (root mean square; 3% of r²SCAN's gap). ", "lab_check": "We found no measured thermodynamic level or formation energy of this defect in an amorphous film, so those and their trends with composition are unchecked. In crystalline ZnO, r²SCAN makes H on an O site a shallow donor, as is observed. Five of hydrogen's harmonic wavenumbers in crystalline ZnO and In₂O₃ were 5.3% from measured ones in r²SCAN (root mean square, with the stretches' anharmonicity taken out), which just misses our bar of 5%. This defect's two were 8% low and 5% high. HSE06's gap of amorphous InGaZnO₄ is 21% under measured ones, and DD-PBE0's and HISS's are 8 to 9% over.", "cell": {"atoms": "In32 Ga16 Zn24 O96", "side_Å": 12.91, "film's_density_g/cm³": 6.04}, "site": "cell 5, site 72 (In3), an O that was chosen at random, apart from its cell's others", "that_O_in_the_perfect_film": {"its_metals_(and_how_many_O_each_has)": "In at 2.07 Å (5 O), In at 2.10 Å (6 O), In at 2.17 Å (6 O)", "Bader_charge_e": -1.3, "electron's_potential_energy_over_the_mean_at_O_eV": 0.39, "atoms_within_3.5_Å_xyz": "O 0.00 0.00 0.00; In -0.66 -1.39 1.39; In 2.07 -0.05 -0.38; In -0.57 2.06 -0.35; O 1.67 2.09 -0.75; O -1.81 -2.15 -0.17; Zn -2.30 -0.69 -1.47; O -2.13 1.20 -1.53; O -0.62 0.26 2.87; O 1.81 0.04 -2.57; O 2.71 0.77 1.52; O 1.13 -1.91 2.35; O 0.04 2.85 1.54; In 1.18 1.51 2.69; Zn -0.60 -2.93 -1.56; O -1.07 -1.48 -2.84"}, "cell's_gap_eV": {"r²SCAN": 1.12, "HSE06": 2.2, "DD-PBE0": 3.06, "HISS": 3.15, "HSE06, relaxed": 2.27}, "calculated_static_permittivity_in_the_correction": 13.1, "charges": [{"charge": "+1", "starting_structures": "28", "hydrogen_is": "H on metal", "hydrogen": [{"nearest_O_Å": 2.429, "its_metals": "In at 1.83 Å (5 O), In at 2.16 Å (5 O)", "Bader_charge_e": -0.45}], "from_the_chosen_site_Å": 1.17, "film's_change": {"furthest_move": "In by 1.29 Å", "move_over_0.5_Å": "1 In", "bonds_broken": "1 In–O", "bonds_made": "3 In–O and 1 Ga–O"}, "atoms_within_3.5_Å_xyz": "H 0.00 0.00 0.00; In 1.57 0.91 -0.24; In -0.74 -1.53 1.34; O -2.19 -1.05 -0.12; Zn -1.09 -1.76 -1.63; O 0.82 -0.91 2.50; O 2.69 -0.81 0.20; O 1.35 1.13 -2.48; Zn -2.79 0.42 -1.29; O 0.89 2.97 -0.58; O -1.57 -0.28 -2.80; O 2.19 1.89 1.60; O 0.55 -3.31 0.58; O 0.57 -2.57 -2.28; O -0.96 1.49 2.99", "H's_wavenumbers_cm⁻¹": [1505, 708, 449], "formation_energy_eV": {"r²SCAN": 2.58, "HSE06": 2.55, "DD-PBE0": 2.92, "HISS": 3.04, "HSE06, relaxed": 2.57}, "of_which_the_images'_correction_in_r²SCAN_eV": 0.09, "a_lower_form_one_hop_away": {"hop": "from H on metal to a hydroxyl", "barrier_in_r²SCAN_eV": 1.36, "formation_energy_eV": {"r²SCAN": 2.41, "HSE06": 2.32, "DD-PBE0": 2.72, "HISS": 3.07, "HSE06, relaxed": 2.32}}, "to_add_for_a_free_energy_eV": {"for its O, against 0.2 bar of O₂": {"100 °C": -0.38}, "for its H, against 0.05 bar of H₂": {"100 °C": 0.28, "250 °C": 0.39}, "note": "Those two gases can't be in equilibrium together. In H₂, water sets a far lower potential for O, which wasn't calculated."}}, {"charge": "0", "starting_structures": "10, of which 7 gave electrons to the conduction band and 1 trapped their charge elsewhere in the film", "hydrogen_is": "H on metal", "hydrogen": [{"nearest_O_Å": 2.575, "its_metals": "In at 2.08 Å (4 O), In at 2.13 Å (5 O), In at 2.15 Å (5 O)", "Bader_charge_e": -0.51}], "trapped_electrons": {"of_the_highest_filled_level": "Zn with 3 O has 27% (and gains 0.40 e), In with 4 O has 8% (and gains 0.25 e)", "closest_of_those_metals": "Zn–In at 2.88 Å, against 3.32 in the perfect film"}, "from_the_chosen_site_Å": 0.29, "film's_change": {"furthest_move": "Zn by 1.81 Å", "move_over_0.5_Å": "1 Zn and 1 O", "bonds_broken": "3 Zn–O", "bonds_made": "2 Zn–O"}, "trapped_electrons'_Kohn–Sham_level_eV": {"r²SCAN": -0.09, "HSE06": -0.58, "DD-PBE0": -1.37, "HISS": -1.14, "HSE06, relaxed": -0.55}, "formation_energy_eV": {"r²SCAN": 5.16, "HSE06": 5.05, "DD-PBE0": 5.09, "HISS": 5.46, "HSE06, relaxed": 5.04}}, {"charge": "−1", "starting_structures": "72, of which 37 gave electrons to the conduction band, 2 trapped their charge elsewhere in the film and 4 went to another place or bonding", "hydrogen_is": "H on metal", "hydrogen": [{"nearest_O_Å": 2.43, "its_metals": "In at 1.83 Å (5 O), In at 2.09 Å (3 O)", "Bader_charge_e": -0.46}], "trapped_electrons": {"of_the_highest_filled_level": "In with 3 O has 18% (and gains 0.70 e), In with 5 O has 16% (and gains 0.48 e)", "closest_of_those_metals": "In–In at 2.75 Å, against 3.51 in the perfect film"}, "from_the_chosen_site_Å": 1.58, "film's_change": {"furthest_move": "In by 0.71 Å", "move_over_0.5_Å": "1 In", "bonds_broken": "1 In–O", "bonds_made": "1 Ga–O"}, "atoms_within_3.5_Å_xyz": "H 0.00 0.00 0.00; In 0.57 1.49 -0.89; In 1.10 -1.74 0.36; O 0.78 -0.41 2.27; O -0.87 0.54 -2.31; Zn -1.06 -1.35 -2.11; O -0.44 -2.70 -0.78; O 1.35 2.32 1.03; O -1.04 2.81 -0.23; O 2.72 1.24 -1.30; Ga -0.29 3.01 1.48; O -3.35 -0.12 -0.44; In 2.48 0.89 2.11; Zn -3.14 -0.76 1.31", "H's_wavenumbers_cm⁻¹": [1435, 781, 697], "trapped_electrons'_Kohn–Sham_level_eV": {"r²SCAN": 0.1, "HSE06": -0.47, "DD-PBE0": -1.25, "HISS": -0.99, "HSE06, relaxed": -0.53}, "formation_energy_eV": {"r²SCAN": 4.56, "HSE06": 4.11, "DD-PBE0": 3.77, "HISS": 4.07, "HSE06, relaxed": 4.07}, "of_which_the_images'_correction_in_r²SCAN_eV": 0.11, "to_add_for_a_free_energy_eV": {"for its O, against 0.2 bar of O₂": {"100 °C": -0.38}, "for its H, against 0.05 bar of H₂": {"100 °C": 0.3}, "note": "Those two gases can't be in equilibrium together. In H₂, water sets a far lower potential for O, which wasn't calculated."}}], "level_(+1/−1)_from_the_conduction_edge_eV": {"r²SCAN": 0.99, "HSE06": 0.78, "DD-PBE0": 0.43, "HISS": 0.51, "HSE06, relaxed": 0.75}, "that_level_with_the_lower_forms_one_hop_away_eV": {"r²SCAN": 1.08, "HSE06": 0.89, "DD-PBE0": 0.52, "HISS": 0.5, "HSE06, relaxed": 0.88}, "stable_charge_at_the_conduction_edge,_before_any_hop": {"r²SCAN": "+1", "HSE06": "+1", "DD-PBE0": "+1", "HISS": "+1", "HSE06, relaxed": "+1"}, "those_methods_agree_on_it": true, "formation_energy_of_this_site's_vacancy_with_no_H,_before_any_settling_elsewhere,_by_charge_eV": {"+2": {"r²SCAN": 2.53, "HSE06": 2.63, "DD-PBE0": 3.37, "HISS": 3.54, "HSE06, relaxed": 2.67}, "0": {"r²SCAN": 3.09, "HSE06": 2.79, "DD-PBE0": 2.83, "HISS": 3.14, "HSE06, relaxed": 2.79}}, "energy_of_filling_it_from_H₂,_for_each_H,_with_electrons_at_the_conduction_edge_eV": {"from charge 0 to +1": {"r²SCAN": -0.51, "HSE06": -0.24, "DD-PBE0": 0.08, "HISS": -0.1, "HSE06, relaxed": -0.22}, "from charge +2 to +1": {"r²SCAN": 0.05, "HSE06": -0.08, "DD-PBE0": -0.46, "HISS": -0.49, "HSE06, relaxed": -0.1}}, "notes": ["At charge 0, in r²SCAN, HSE06 and relaxed HSE06, the highest filled level lies over the conduction edge or within 0.6 eV of it, so in a larger cell the band may take its electrons.", "At charge 0, the form given is a separate and much higher structure, and not the lowest charge's form with one electron fewer, so no level is taken from it.", "At charge −1, in r²SCAN, the highest filled level lies over the conduction edge or within 0.3 eV of it, so in a larger cell the band may take its electrons."], "note_on_the_runs": "A run of rough relaxations has up to four, with the time of all and the steps of the longest.", "run_times": ["rough r²SCAN relaxations of a search, in our DFT code, 14 runs (168 atoms): 48 to 337 s each on 8 vCPUs (AMD EPYC).", "relaxations with a learned potential, and not DFT, 2 runs (168 atoms): 6 to 10 s each on one shared H100.", "rough r²SCAN relaxations of a search, in our DFT code, 27 runs (168 atoms): 122 to 2,000 s each on 4 vCPUs (AMD EPYC, Intel Xeon).", "r²SCAN relaxation and single point, in our DFT code, 4 runs (168 atoms): 211 to 742 s each on 8 vCPUs (AMD EPYC, Intel Xeon).", "single points in HSE06, DD-PBE0, HISS, with the search for lower states, in our DFT code, 2 runs (168 atoms): 45 to 76 s each on one H200.", "HSE06 relaxation and single point, in our DFT code, 2 runs (168 atoms): 23 to 36 s each on one H200.", "r²SCAN force constants by finite differences, in our DFT code, 3 runs (168 atoms): 190 to 240 s each on 8 vCPUs (AMD EPYC).", "single points in HSE06, DD-PBE0, HISS, with the search for lower states, in our DFT code, 2 runs (168 atoms): 61 to 191 s each on one H100.", "HSE06 relaxation and single point, in our DFT code, 2 runs (168 atoms): 38 to 66 s each on one H100.", "the molecule O₂ in each method, in our DFT code (2 atoms): 291 s on 8 vCPUs (AMD EPYC).", "the molecule H₂ in each method, in our DFT code (2 atoms): 179 s on 8 vCPUs (AMD EPYC).", "single points in r²SCAN, HSE06, DD-PBE0, HISS, with the search for lower states, in our DFT code (168 atoms): 124 s on one H200.", "single points in HSE06, with the search for lower states, in our DFT code (168 atoms): 43 s on one H200."]}